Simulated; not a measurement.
{"formula": "Ca6AuN", "space_group": "C2/m", "property": "electric field gradients and quadrupole couplings", "method": {"name": "r²SCAN+rVV10", "program": "dft", "known_error": "These runs use the DFT code's usual PAW data, as the ground state did."}, "notes": ["The gradients are for atoms at rest. Vzz is the tensor's principal value of largest size. A coupling is the size of eQVzz/h, for the isotope's tabulated quadrupole moment Q (Stone, IAEA, INDC(NDS)-0833, 2021). A site's number counts its element's sites in the structure's order.", "Spin–orbit coupling is left out, which can move the gradients at and beside Au. In our tests it moved some heavy elements' by next to nothing, and Bi's in Bi₂Se₃ by over half.", "The gradients are those of the magnetic state, whose order, uneven filling of the orbitals or slight distortion can give a site a gradient or an asymmetry that the structure's symmetry forbids. Where it makes a site's atoms differ, the largest is given. An NQR line leaves out the hyperfine field of that order, which would split it."], "caution": "Some of these results are doubtful; see the notes after them.", "structure": {"cell": {"a": 6.884, "b": 11.324, "c": 6.582, "beta": 105.88}, "sites": [["Ca", "4i", 0.2487, 0, 0.6967], ["Ca", "8j", 0.1898, 0.3468, 0.7381], ["Au", "2a", 0, 0, 0], ["N", "2d", 0, 0.5, 0.5]], "relaxed_in": "r²SCAN+rVV10", "starting_structure": "a calculated one from the Alexandria database"}, "values": {"sites": {"Ca1": {"Vzz_1e21_V_per_m2": -6.49, "asymmetry": 0.02, "isotope": "43Ca", "quadrupole_coupling_size_MHz": 6.4, "highest_NQR_line_MHz": 1.37}, "Ca2": {"Vzz_1e21_V_per_m2": -3.06, "asymmetry": 0.64, "isotope": "43Ca", "quadrupole_coupling_size_MHz": 3.02, "highest_NQR_line_MHz": 0.618}, "Au": {"Vzz_1e21_V_per_m2": 10.6, "asymmetry": 0.57, "Vzz_axis": "at 37° to its shortest bond (to Ca)", "isotope": "197Au", "quadrupole_coupling_size_MHz": 140, "highest_NQR_line_MHz": 73.6}, "N": {"Vzz_1e21_V_per_m2": 0.36, "asymmetry": 0.53, "isotope": "14N", "quadrupole_coupling_size_MHz": 0.18, "highest_NQR_line_MHz": 0.159}}}, "ground_state": {"method": "r²SCAN+rVV10", "program": "dft", "energy_above_hull_meV_per_atom": 79, "magnetic_order": "ferromagnetic", "kind_of_order_is_decided_in_this_method": false}, "notes_on_the_results": {"notes": ["The gradient at Au is less sure than the known error says. Those of linear gold(I) were 11 to 38% too small, and those of square-planar gold(III) up to 1.9 mm/s off, most of all where the measured one is near zero.", "At Ca1, Ca2 and N, a coarser mesh of k-points may change the gradient by up to a quarter, or by 0.04 × 10²¹ V/m² where it is small.", "The remaining notes are on the crystal's structure and ground state.", "The magnetic order is undecided, since no order with opposed spins was tried. DFT often gives a metal weak moments that the real one lacks, so this one's may not be real."]}, "run_times": {"this_property": ["r²SCAN+rVV10 single point with electric field gradients (8 atoms, 1,728 k-points, spin-polarised): 7.4 min on 16 vCPUs (Intel Xeon).", "r²SCAN+rVV10 single point with electric field gradients on a coarser k-mesh as a check (8 atoms, 768 k-points, spin-polarised): 3.6 min on 16 vCPUs (Intel Xeon).", "Together these used 2.9 vCPU-hours."]}}